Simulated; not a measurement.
{"formula": "RbInNpCl6", "space_group": "P4_2nm", "property": "band gap", "method": {"name": "HSE06, without phonons or spin–orbit coupling", "program": "dft", "known_error": "We have no test on such magnets, and in our tests on four magnetic dioxides of actinides HSE06 missed the measured gap by 0.3 eV on average."}, "notes": ["HSE06's band edges were sought on its k-mesh, at points where the ground state's bands lie at or near their edges, and where its own levels pointed to a narrower gap. So a place that symmetry doesn't fix is usually taken from those bands, and is only rough.", "Spin–orbit coupling, which is left out, splits a partly filled f shell, and may change this gap markedly.", "Coordinates of k are in the reciprocal axes of the conventional cell.", "The remaining notes are on the crystal's structure and ground state.", "A partly filled 5f shell has several states in r²SCAN, and a calculation can end in one that is up to 0.1 eV per atom above the lowest, with another gap and another ranking of the magnetic orders.", "The ground state's moments on neptunium are the spins alone, without the orbital moments that spin–orbit coupling brings. The real moments on neptunium, and their order, may be quite different, or they may vanish.", "r²SCAN puts the filled 5f levels of neptunium too high and the empty ones too low, so the real gap may be much wider than r²SCAN's, as it was by 1.5 to 2 eV in our tests of three dioxides.", "r²SCAN+rVV10 can choose the wrong magnetic order, or give one to a crystal that really has none."], "caution": "The crystal's structure or ground state is in some doubt; see the notes after the results.", "values": {"band_gap_eV": 2.41, "gap_type": "direct", "valence_top_at": "near k = (0.33, 0, 0)", "conduction_bottom_at": "near k = (0.33, 0, 0)", "least_direct_gap_eV": 2.41, "band_gap_with_spin_orbit_eV": null}, "structure": {"cell": {"a": 6.918, "c": 13.577}, "sites": [["Rb", "2a", 0, 0, 0], ["In", "2a", 0, 0, 0.3319], ["Np", "2a", 0, 0, 0.6647], ["Cl", "4c", 0.1774, 0.1774, 0.5202], ["Cl", "4c", 0.188, 0.188, 0.8018], ["Cl", "4c", 0.2332, 0.2332, 0.1697]], "relaxed_in": "r²SCAN+rVV10", "starting_structure": "a calculated one from the Alexandria database"}, "ground_state": {"method": "r²SCAN+rVV10", "program": "dft", "energy_above_hull_meV_per_atom": 151, "band_gap_eV": 1.35, "band_gap_with_spin_orbit_eV": 1.32, "magnetic_order": "ferromagnetic", "kind_of_order_is_decided_in_this_method": false}, "notes_on_the_results": {"notes": ["Both edges belong to the majority spin.", "The conduction bands are as low at X, to within 0.01 eV.", "HSE06 with spin–orbit coupling isn't set up here for magnets. The change that the coupling makes in r²SCAN+rVV10 would leave a gap of 2.38 eV, but what it does to this partly filled shell there needn't hold in HSE06.", "The remaining notes are on the crystal's structure and ground state.", "The magnetic order is undecided, since the lowest states are too close to rank with confidence."]}, "run_times": {"this_property": ["HSE06 single point with band energies, 2 runs (18 atoms, 18 k-points, bands at 5 k-points, spin-polarised): 5.1 to 5.2 min each on 32 vCPUs (Intel Xeon).", "PBEsol+U single point, 2 runs (18 atoms, 8 k-points, spin-polarised): 34 s to 2.3 min each on 4 vCPUs (Intel Xeon).", "PBEsol+U search for the lowest filling of the orbitals (18 atoms, 8 k-points, spin-polarised, light settings): 4.9 min on 4 vCPUs (Intel Xeon).", "Together these used 6.0 vCPU-hours."]}}